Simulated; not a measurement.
{"material": "amorphous SiO₂/largely crystalline HfO₂ with an oxide layer of 50% Be and 50% V, at 10.9×10¹⁴ cations/cm²", "family": "thinner and thicker dipole layers between amorphous silica and largely crystalline hafnia", "design": {"dopant": "V", "codopant": "Be", "share": 50, "cations": 12}, "added_cations_1e14_per_cm2": {"Be": 5.44, "V": 5.44}, "method": "Learned potentials made this structure. NEP89 quenched the two films, and PET-MAD relaxed them, and then, with every mass set to 25 u, melted the middle of the stack at 5000 K, held it at 3200 K for 4.5 ps, cooled it to 1400 K in 9 ps and then to 100 K, and relaxed it. r²SCAN at 500 eV (PAW, Γ point, dipole correction) then relaxed it for up to 12 steps, towards 0.12 eV/Å. Atoms tagged 0 stayed where the potentials put them, and those tagged 2 moved as one body. The undoped stacks' and crystalline oxides' values were calculated beforehand in the DFT code, with the same PAW files. A threshold shift is the vacuum step of a blank, which is the same stack with a layer of HfO₂, less this stack's. The blank's layer has as many cations as this one. What HSE06 adds to the blank is taken from a blank with eight. No cell was tested for whether bonds still join the silica to the hafnia.", "check_against_measurements": "At this dose the method failed its check. With La, Al and Y, mean shifts from the blank were 0.37 V off, where predicting no shift gives 0.29, though the three came out in the measured order. From the stack with no layer, which wasn't the check's zero, they were 0.20 V off. The measured values were interpolated or scaled from other doses, and the other elements and quantities are unchecked at this one. No measured shift was compared for Be. No measured shift was compared for V.", "limits": "There is no silicon channel, gate metal or fixed charge, and the layer was put at the interface by hand. The potentials have no explicit long-range electrostatics. PET-MAD's energies favour large dipoles more than r²SCAN's do, so it probably exaggerates differences between layers. The slab's free faces can set its gap. The melt's height is fixed by an assumed volume for each oxide, which the added thickness mostly repeats.", "note": "This is one small glass. Its step scatters from glass to glass by 0.6 to 1.2 V, depending on the layer, so only the mean of many is a prediction. A state's shares are as the DFT code divides it among the atoms, and another division would give other shares.", "zero_of_the_shifts": "The blank only adds HfO₂ to HfO₂, which should shift nothing, yet its vacuum step lies 0.41 ± 0.05 V from that of the stack with no layer, for an unknown cause. So the zero of these shifts is unsure by about that much, and those from the blank were mostly more negative than the measured ones. This layer's mean shift is negative from the blank and positive from the stack with no layer, so the calculation doesn't show which way it moves a threshold.", "threshold_shift_of_all_cells_V": {"mean": -0.042, "standard_error": 0.078, "cells": 124, "mean_from_the_stack_with_no_layer": 0.357}, "r2SCAN": {"vacuum_step_hafnia_less_silica_eV": -3.161, "slab_gap_eV": 0.544, "highest_filled_state_shares": {"Si": 0.04, "O": 0.94, "Hf": 0.0, "V": 0.0, "Be": 0.02}, "lowest_empty_state_shares": {"Si": 0.0, "O": 0.23, "Hf": 0.04, "V": 0.73, "Be": 0.0}, "threshold_shift_V": 1.248, "largest_force_left_eV_per_angstrom": 0.097, "dopants": {"Be": {"effective_coordination_number": 2.85, "oxygen_bond_angstrom": 1.558, "share_of_its_oxygens_on_Si": 0.69, "share_of_its_oxygens_on_Hf": 0.25}, "V": {"effective_coordination_number": 3.66, "oxygen_bond_angstrom": 1.707, "share_of_its_oxygens_on_Si": 0.12, "share_of_its_oxygens_on_Hf": 0.68}}, "Si_O_Si_bridges": 41, "oxygens_on_one_Si": 14, "O_O_bonds": 0}, "structure_from_the_learned_potentials": {"cell_angstrom": [10.5, 10.5, 30.0], "elements": "Si O Si O O O O O O Si O O O O Si Si O Si O Si O O O O Si O Si Si O O Si O O Si Si Si O O O Si O Si O O O Si Si Si Si O O O O O O O O O O O Si Si O O Si O O Si O O O O O O O Hf Hf O O Hf O O O Hf O O Hf O Hf O O Hf O Hf O O Hf Hf O O Hf O O Hf O O O O Hf Hf Hf O O O O O Hf O Hf O O O O O O O O Hf Hf O O O Hf Hf Hf O O O O O O Hf Hf O O V V Be V O O O O O O V Be O O V O Be Be O O O Be O O O O O O O Be O V", "tags": "000101000011010100011110011110011111011001010010000110010001110111100011112121111121212121212111112212112121222211122122222112111221221212221222111111111111111111111111111111111", "positions_angstrom": [[9.522, 5.212, 6.454], [1.116, 10.161, 7.664], [8.882, 2.516, 6.447], [2.388, 8.927, 11.813], [2.77, 6.05, 5.621], [7.397, 4.246, 12.498], [8.828, 3.955, 5.67], [6.67, 3.954, 9.02], [2.35, 8.626, 5.739], [1.227, 9.735, 6.074], [0.565, 4.927, 14.459], [0.325, 5.704, 11.851], [7.623, 1.512, 6.18], [4.181, 8.376, 10.007], [9.323, 7.994, 6.393], [3.219, 4.511, 9.225], [2.025, 3.406, 5.359], [4.542, 7.228, 8.904], [2.175, 1.933, 7.409], [2.657, 8.96, 10.087], [8.964, 1.1, 10.818], [0.611, 1.658, 9.498], [1.068, 0.973, 12.059], [5.944, 7.46, 8.085], [6.15, 8.318, 6.705], [3.64, 8.512, 13.916], [3.54, 4.686, 13.026], [8.489, 10.194, 9.763], [2.644, 0.061, 9.635], [8.635, 5.38, 7.821], [1.447, 2.0, 5.952], [7.392, 0.634, 13.125], [6.168, 2.339, 10.985], [3.746, 10.056, 14.505], [0.264, 4.518, 10.768], [10.497, 1.651, 10.996], [1.71, 0.561, 5.231], [4.14, 3.166, 9.513], [1.116, 7.436, 13.625], [3.375, 7.465, 6.189], [9.518, 6.581, 5.611], [6.045, 3.359, 12.287], [7.717, 8.217, 6.286], [4.222, 5.769, 9.55], [3.365, 7.484, 7.815], [2.111, 4.739, 6.335], [0.168, 6.071, 13.44], [8.258, 4.146, 8.796], [6.875, 0.624, 7.346], [3.033, 4.495, 7.63], [9.944, 7.774, 7.899], [4.822, 4.381, 12.069], [0.092, 3.132, 11.591], [5.924, 9.937, 6.798], [8.842, 2.826, 8.044], [9.796, 9.351, 9.967], [4.935, 7.755, 5.734], [0.576, 4.932, 6.833], [10.242, 9.147, 5.705], [1.505, 8.047, 9.572], [6.452, 1.181, 14.263], [5.698, 2.703, 9.427], [5.98, 1.523, 8.338], [7.159, 10.021, 10.622], [2.592, 7.668, 12.997], [9.314, 4.505, 10.0], [3.086, 6.205, 12.53], [1.67, 0.915, 8.562], [10.326, 1.927, 6.075], [8.086, 10.448, 8.191], [1.733, 4.51, 9.955], [9.086, 6.449, 13.643], [9.714, 8.539, 16.023], [8.467, 9.002, 20.908], [1.394, 4.722, 24.764], [1.589, 5.39, 18.589], [8.4, 6.167, 23.234], [5.039, 2.658, 16.383], [8.33, 6.382, 21.058], [10.047, 7.499, 20.619], [0.89, 4.527, 17.086], [10.253, 5.873, 19.347], [6.642, 2.331, 22.758], [8.406, 4.989, 18.843], [1.388, 2.278, 24.702], [3.757, 1.572, 18.835], [3.143, 3.574, 24.34], [1.476, 6.688, 21.088], [6.644, 3.581, 24.345], [6.538, 4.116, 18.965], [4.897, 9.973, 24.761], [3.281, 2.599, 20.668], [10.141, 7.574, 22.743], [3.216, 7.809, 20.71], [8.629, 3.483, 20.374], [3.029, 9.513, 19.515], [8.405, 10.472, 19.345], [5.026, 10.387, 19.437], [6.647, 10.301, 22.948], [8.4, 9.979, 24.759], [6.696, 2.646, 20.537], [3.147, 5.045, 22.949], [5.049, 8.967, 20.867], [6.821, 7.884, 20.719], [10.144, 10.3, 22.937], [2.392, 2.284, 16.459], [3.142, 2.324, 22.753], [7.105, 4.813, 15.212], [4.898, 0.916, 23.239], [10.147, 8.828, 24.327], [1.395, 0.912, 23.226], [10.136, 2.328, 22.747], [0.845, 9.148, 20.666], [2.113, 3.935, 19.884], [6.755, 9.174, 18.958], [8.396, 2.286, 24.71], [4.898, 6.164, 23.237], [6.682, 6.664, 19.066], [3.149, 8.826, 24.331], [6.658, 7.579, 22.752], [3.151, 7.572, 22.748], [3.149, 10.297, 22.94], [4.891, 4.725, 24.769], [2.907, 0.534, 13.447], [4.871, 6.462, 21.062], [1.397, 7.531, 24.696], [4.944, 1.187, 21.088], [2.545, 8.972, 17.522], [5.295, 4.636, 15.944], [8.407, 7.535, 24.709], [6.646, 5.052, 22.955], [1.235, 10.381, 18.102], [8.395, 0.92, 23.232], [1.396, 6.159, 23.23], [4.981, 5.378, 19.291], [4.89, 2.282, 24.714], [8.195, 1.18, 21.141], [4.902, 7.532, 24.707], [8.396, 4.729, 24.766], [10.146, 5.046, 22.945], [3.293, 6.713, 19.012], [6.652, 8.829, 24.337], [10.143, 3.575, 24.336], [1.398, 9.973, 24.751], [5.715, 2.527, 13.646], [8.776, 2.123, 16.519], [7.541, 5.594, 13.688], [2.005, 10.327, 12.386], [9.893, 7.63, 17.289], [9.518, 8.59, 18.752], [8.77, 6.303, 17.271], [1.911, 1.082, 21.02], [5.239, 0.138, 14.678], [2.595, 3.385, 12.915], [6.902, 8.299, 16.309], [1.13, 0.072, 19.817], [7.512, 0.567, 11.658], [6.391, 6.637, 13.427], [6.664, 1.176, 19.135], [3.639, 2.623, 17.361], [4.648, 9.004, 17.686], [0.09, 8.383, 9.087], [0.424, 4.054, 15.696], [4.004, 4.913, 14.576], [8.56, 3.485, 17.526], [10.1, 2.62, 15.626], [9.442, 2.233, 20.943], [7.374, 1.652, 15.534], [4.889, 3.805, 20.694], [1.247, 7.401, 17.492], [5.296, 6.296, 17.13], [9.003, 0.765, 17.553], [10.198, 1.074, 19.922], [2.912, 9.937, 15.879], [2.195, 1.952, 12.944], [3.753, 4.378, 17.795], [6.055, 7.891, 17.55]]}, "structure_after_r2SCAN": {"cell_angstrom": [10.5, 10.5, 30.0], "elements": "Si O Si O O O O O O Si O O O O Si Si O Si O Si O O O O Si O Si Si O O Si O O Si Si Si O O O Si O Si O O O Si Si Si Si O O O O O O O O O O O Si Si O O Si O O Si O O O O O O O Hf Hf O O Hf O O O Hf O O Hf O Hf O O Hf O Hf O O Hf Hf O O Hf O O Hf O O O O Hf Hf Hf O O O O O Hf O Hf O O O O O O O O Hf Hf O O O Hf Hf Hf O O O O O O Hf Hf O O V V Be V O O O O O O V Be O O V O Be Be O O O Be O O O O O O O Be O V", "tags": "000101000011010100011110011110011111011001010010000110010001110111100011112121111121212121212111112212112121222211122122222112111221221212221222111111111111111111111111111111111", "positions_angstrom": [[9.522, 5.212, 6.454], [1.116, 10.161, 7.664], [8.882, 2.516, 6.447], [2.412, 8.98, 11.794], [2.77, 6.05, 5.621], [7.351, 4.265, 12.468], [8.828, 3.955, 5.67], [6.67, 3.954, 9.02], [2.35, 8.626, 5.739], [1.227, 9.735, 6.074], [0.478, 5.074, 14.502], [0.331, 5.708, 11.842], [7.623, 1.512, 6.18], [4.199, 8.389, 10.001], [9.323, 7.994, 6.393], [3.215, 4.519, 9.217], [2.025, 3.406, 5.359], [4.542, 7.228, 8.904], [2.175, 1.933, 7.409], [2.674, 8.96, 10.066], [8.977, 1.074, 10.869], [0.61, 1.679, 9.489], [1.097, 1.024, 12.045], [5.944, 7.46, 8.085], [6.15, 8.318, 6.705], [3.572, 8.588, 13.96], [3.51, 4.766, 13.016], [8.558, 10.181, 9.74], [2.644, 0.069, 9.641], [8.635, 5.38, 7.821], [1.447, 2.0, 5.952], [7.374, 0.525, 13.191], [6.113, 2.362, 10.955], [3.689, 10.15, 14.494], [0.266, 4.524, 10.753], [10.502, 1.665, 10.986], [1.71, 0.561, 5.231], [4.122, 3.168, 9.495], [1.076, 7.51, 13.578], [3.375, 7.465, 6.189], [9.518, 6.581, 5.611], [5.999, 3.369, 12.235], [7.717, 8.217, 6.286], [4.214, 5.775, 9.561], [3.365, 7.484, 7.815], [2.111, 4.739, 6.335], [0.128, 6.151, 13.393], [8.258, 4.146, 8.796], [6.875, 0.624, 7.346], [3.033, 4.495, 7.63], [9.944, 7.774, 7.899], [4.787, 4.418, 12.08], [0.085, 3.145, 11.59], [5.924, 9.937, 6.798], [8.842, 2.826, 8.044], [9.947, 9.47, 9.89], [4.935, 7.755, 5.734], [0.576, 4.932, 6.833], [10.242, 9.147, 5.705], [1.535, 8.022, 9.574], [6.402, 1.19, 14.23], [5.681, 2.714, 9.402], [5.98, 1.523, 8.338], [7.326, 9.831, 10.691], [2.563, 7.747, 12.98], [9.311, 4.508, 10.004], [3.075, 6.289, 12.517], [1.67, 0.915, 8.562], [10.326, 1.927, 6.075], [8.086, 10.448, 8.191], [1.74, 4.509, 9.965], [9.041, 6.555, 13.512], [9.587, 8.83, 15.971], [8.304, 9.394, 20.882], [1.253, 5.144, 24.743], [1.43, 5.722, 18.578], [8.258, 6.589, 23.213], [5.019, 3.013, 16.46], [8.173, 6.798, 21.077], [9.87, 7.861, 20.576], [0.689, 4.743, 17.159], [10.088, 6.197, 19.341], [6.501, 2.754, 22.737], [8.337, 5.21, 18.686], [1.246, 2.701, 24.681], [3.566, 1.933, 18.805], [3.002, 3.996, 24.32], [1.323, 7.159, 21.042], [6.503, 4.003, 24.324], [6.421, 4.5, 18.902], [4.756, 10.395, 24.74], [3.127, 2.98, 20.647], [10.0, 7.996, 22.722], [3.112, 8.164, 20.679], [8.491, 3.85, 20.316], [2.836, 9.861, 19.533], [8.247, 10.822, 19.335], [4.857, 10.758, 19.424], [6.506, 10.723, 22.927], [8.259, 10.401, 24.738], [6.553, 3.021, 20.503], [3.006, 5.467, 22.928], [4.899, 9.357, 20.86], [6.67, 8.259, 20.692], [10.003, 10.722, 22.916], [2.36, 2.657, 16.31], [3.001, 2.746, 22.732], [7.009, 5.098, 15.096], [4.756, 1.338, 23.218], [10.006, 9.25, 24.306], [1.254, 1.335, 23.205], [9.995, 2.75, 22.726], [0.506, 9.63, 20.558], [1.947, 4.344, 19.953], [6.585, 9.553, 18.946], [8.254, 2.708, 24.689], [4.756, 6.586, 23.216], [6.512, 7.061, 19.027], [3.008, 9.249, 24.31], [6.516, 8.002, 22.731], [3.01, 7.995, 22.727], [3.008, 10.719, 22.919], [4.75, 5.147, 24.748], [2.956, 0.623, 13.378], [4.747, 6.835, 21.037], [1.256, 7.953, 24.676], [4.801, 1.582, 21.065], [2.373, 9.279, 17.522], [5.279, 4.957, 15.929], [8.266, 7.958, 24.688], [6.505, 5.474, 22.934], [1.102, 10.735, 18.044], [8.254, 1.342, 23.211], [1.255, 6.581, 23.209], [4.845, 5.741, 19.254], [4.749, 2.704, 24.694], [8.071, 1.571, 21.12], [4.761, 7.954, 24.686], [8.255, 5.152, 24.745], [10.005, 5.468, 22.924], [3.159, 7.068, 18.976], [6.511, 9.251, 24.316], [10.002, 3.998, 24.316], [1.257, 10.395, 24.731], [5.679, 2.498, 13.566], [8.663, 2.287, 16.459], [7.489, 5.726, 13.495], [2.088, 10.415, 12.295], [9.729, 7.917, 17.241], [9.295, 8.854, 18.696], [8.642, 6.557, 17.164], [1.752, 1.474, 21.006], [5.187, 0.198, 14.753], [2.554, 3.474, 12.96], [6.803, 8.665, 16.364], [0.96, 0.506, 19.75], [7.689, 0.316, 11.77], [6.378, 6.766, 13.095], [6.522, 1.539, 19.124], [3.54, 2.983, 17.314], [4.477, 9.363, 17.703], [0.151, 8.417, 9.034], [0.34, 4.214, 15.736], [3.982, 5.062, 14.562], [8.393, 3.673, 17.44], [10.024, 2.774, 15.629], [9.3, 2.607, 20.869], [7.288, 1.79, 15.484], [4.756, 4.176, 20.637], [1.078, 7.702, 17.494], [5.166, 6.648, 17.089], [8.878, 0.954, 17.511], [10.052, 1.547, 19.816], [2.772, 10.122, 15.825], [2.182, 2.028, 12.915], [3.575, 4.708, 17.812], [5.887, 8.248, 17.557]]}, "run_times": ["melt and quench of 2 cells with the learned potential PET-MAD, 64 runs (177 atoms): 2,160 to 5,797 s each on 4 vCPUs (AMD EPYC, Intel Xeon).", "r²SCAN relaxation, 128 runs (177 atoms): 133 to 955 s each on 16 vCPUs (AMD EPYC, Intel Xeon).", "HSE06 single point, 4 runs (177 atoms): 702 to 1,275 s each on 16 vCPUs (AMD EPYC, Intel Xeon)."]}